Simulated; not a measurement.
{"material": "amorphous SiO₂/largely crystalline HfO₂ with an oxide layer of 75% V and 25% Lu", "family": "dipole layers between amorphous silica and largely crystalline hafnia", "design": {"dopant": "Lu", "codopant": "V", "share": 75}, "added_cations_1e14_per_cm2": {"Lu": 1.81, "V": 5.44}, "method": "Learned potentials made this structure. NEP89 quenched the two films, and PET-MAD relaxed them, and then, with every mass set to 25 u, melted the middle of the stack at 5000 K, held it at 3200 K for 4.5 ps, cooled it to 1400 K in 9 ps and then to 100 K, and relaxed it. r²SCAN at 500 eV (PAW, Γ point, dipole correction) then relaxed it for up to 12 steps, towards 0.12 eV/Å. Atoms tagged 0 stayed where the potentials put them, and those tagged 2 moved as one body. The undoped stacks' and crystalline oxides' values were calculated beforehand in the DFT code, with the same PAW files. A threshold shift is the vacuum step of a blank, which is the same stack with a layer of HfO₂, less this stack's.", "check_against_measurements": "This method missed its check: for six elements, differences between mean shifts were 0.32 V off, where 0.25 was allowed and predicting no change gives 0.44. That supports a large change's direction, and not its size. The other quantities are unchecked. No measured shift was compared for Lu. No measured shift was compared for V.", "limits": "There is no silicon channel, gate metal or fixed charge, and the layer was put at the interface by hand. The potentials have no explicit long-range electrostatics. PET-MAD's energies favour large dipoles more than r²SCAN's do, so it probably exaggerates differences between layers. The slab's free faces can set its gap. The melt's height is fixed by an assumed volume for each oxide, which the added thickness mostly repeats.", "note": "This is one small glass. Its step scatters from glass to glass by 0.6 to 1.2 V, depending on the layer, so only the mean of many is a prediction. A state's shares are as the DFT code divides it among the atoms, and another division would give other shares.", "zero_of_the_shifts": "The blank only adds HfO₂ to HfO₂, which should shift nothing, yet its vacuum step lies 0.26 ± 0.05 V from that of the stack with no layer, for an unknown cause. So the zero of these shifts is unsure by about that much, and those from the blank were mostly more negative than the measured ones. This layer's mean shift is negative from the blank and positive from the stack with no layer, so the calculation doesn't show which way it moves a threshold.", "threshold_shift_of_all_cells_V": {"mean": -0.112, "standard_error": 0.066, "cells": 127, "mean_from_the_stack_with_no_layer": 0.15}, "r2SCAN": {"vacuum_step_hafnia_less_silica_eV": -1.364, "slab_gap_eV": 2.052, "highest_filled_state_shares": {"O": 0.95, "Si": 0.0, "Hf": 0.05, "Lu": 0.0, "V": 0.0}, "lowest_empty_state_shares": {"O": 0.27, "Si": 0.0, "Hf": 0.04, "Lu": 0.0, "V": 0.69}, "threshold_shift_V": -0.563, "largest_force_left_eV_per_angstrom": 0.087, "dopants": {"Lu": {"effective_coordination_number": 5.06, "oxygen_bond_angstrom": 2.201, "share_of_its_oxygens_on_Si": 0.3, "share_of_its_oxygens_on_Hf": 0.5}, "V": {"effective_coordination_number": 3.91, "oxygen_bond_angstrom": 1.72, "share_of_its_oxygens_on_Si": 0.22, "share_of_its_oxygens_on_Hf": 0.61}}, "Si_O_Si_bridges": 43, "oxygens_on_one_Si": 10, "O_O_bonds": 0}, "structure_from_the_learned_potentials": {"cell_angstrom": [10.5, 10.5, 30.0], "elements": "O O O O Si O O Si Si Si O O Si O O O O Si Si O O O O O Si Si O Si O O O O O Si Si Si O Si Si Si Si O O O O O O Si O O O O O O O O O O Si Si Si O O Si O O Si O O O Si O O O O O Hf O O Hf O O O O Hf O O O O O O O Hf O Hf O Hf O O Hf O O Hf Hf Hf Hf O Hf Hf O O Hf O O Hf O O O O O O Hf Hf O Hf O O O O O Hf Hf Hf O O Hf O Hf O O Hf O O O Lu O Lu V V O V O O V V O O V O O O O O O O O O O O O", "tags": "10110100000110001001000101100101011111111000110110010101111011101001000121111222212212211111221112221112111221121212212121112112121222221221122211111111111111111111111111", "positions_angstrom": [[2.557, 6.99, 10.154], [8.428, 9.501, 7.555], [1.184, 2.516, 9.791], [5.009, 5.941, 17.531], [6.46, 1.243, 6.079], [7.131, 6.471, 12.118], [7.334, 5.438, 5.796], [0.918, 10.482, 6.593], [5.293, 10.36, 8.323], [8.407, 6.592, 6.254], [3.147, 2.494, 6.162], [0.411, 5.567, 10.744], [7.319, 8.037, 11.548], [2.041, 4.934, 6.132], [6.105, 4.55, 8.045], [6.341, 0.931, 7.671], [5.224, 0.103, 9.899], [0.314, 2.493, 8.406], [7.405, 8.448, 8.251], [1.594, 9.858, 10.409], [0.814, 1.424, 7.315], [8.409, 8.034, 5.424], [5.873, 8.886, 7.862], [4.667, 5.273, 10.226], [0.693, 5.272, 7.0], [4.598, 8.652, 12.644], [3.634, 9.786, 12.055], [3.574, 0.929, 6.207], [9.287, 2.164, 8.799], [5.288, 2.74, 9.762], [3.861, 0.274, 7.683], [1.326, 9.427, 13.174], [2.281, 0.068, 5.695], [0.435, 9.42, 9.376], [0.911, 5.813, 14.937], [1.082, 5.07, 12.131], [3.886, 2.945, 14.001], [1.026, 6.662, 9.732], [8.966, 1.205, 10.08], [5.317, 2.286, 13.525], [2.064, 10.151, 11.954], [7.872, 6.982, 7.746], [10.147, 10.115, 5.644], [5.003, 0.852, 5.409], [6.086, 8.947, 12.092], [0.03, 7.914, 9.766], [0.218, 3.897, 7.664], [5.82, 1.455, 10.579], [1.898, 1.274, 12.06], [9.927, 5.966, 6.229], [1.153, 6.205, 8.227], [4.273, 7.194, 12.039], [7.592, 0.254, 5.418], [7.043, 8.99, 14.866], [3.555, 4.084, 8.172], [7.422, 1.275, 10.487], [5.193, 5.766, 14.072], [5.269, 1.615, 12.062], [0.808, 2.232, 11.374], [6.264, 4.364, 6.414], [3.584, 6.139, 11.072], [9.601, 10.279, 9.67], [1.556, 4.317, 14.998], [4.898, 4.13, 9.086], [9.798, 1.648, 11.394], [6.743, 2.852, 5.964], [3.355, 4.049, 6.547], [0.712, 3.531, 12.315], [0.94, 9.397, 7.797], [4.732, 4.597, 5.858], [8.635, 9.6, 5.946], [7.46, 8.278, 9.923], [4.612, 9.556, 22.776], [6.341, 7.996, 19.682], [4.481, 8.594, 14.277], [2.903, 6.14, 18.836], [9.743, 4.254, 19.435], [7.381, 0.81, 24.536], [2.083, 9.554, 22.57], [0.841, 2.557, 24.158], [7.381, 7.812, 24.547], [4.865, 0.867, 17.385], [7.381, 4.305, 24.542], [4.938, 4.31, 24.584], [2.905, 0.68, 17.709], [4.938, 7.804, 24.587], [4.616, 2.559, 22.771], [10.464, 6.255, 19.088], [8.057, 5.427, 18.459], [6.226, 0.337, 19.693], [3.032, 10.011, 16.069], [0.684, 8.346, 17.494], [6.086, 2.557, 24.164], [9.86, 9.556, 22.779], [4.227, 4.431, 18.745], [3.281, 4.304, 20.778], [5.246, 9.986, 15.759], [4.939, 0.809, 24.587], [7.332, 6.065, 22.587], [6.085, 9.556, 24.168], [8.852, 0.468, 20.809], [3.36, 7.771, 20.89], [8.664, 4.816, 16.598], [0.836, 6.057, 24.161], [2.012, 2.694, 20.476], [2.4, 9.599, 20.434], [0.875, 8.205, 20.266], [3.498, 7.807, 23.056], [6.08, 6.058, 24.168], [0.828, 4.498, 20.663], [0.077, 2.388, 19.828], [8.745, 7.808, 23.069], [0.534, 5.97, 13.358], [7.331, 9.558, 22.583], [7.255, 6.069, 20.346], [4.615, 6.059, 22.768], [10.193, 4.311, 24.589], [9.712, 8.733, 15.025], [2.134, 7.81, 24.534], [5.036, 8.338, 16.95], [9.861, 6.06, 22.775], [1.822, 6.22, 20.467], [7.578, 9.424, 20.482], [3.067, 0.915, 20.956], [3.501, 4.308, 23.053], [8.51, 7.675, 20.965], [2.946, 2.629, 18.708], [2.088, 2.559, 22.57], [5.678, 2.948, 18.794], [2.134, 4.304, 24.527], [4.608, 7.531, 18.819], [3.503, 0.807, 23.053], [8.749, 4.309, 23.067], [10.194, 0.808, 24.587], [9.864, 2.561, 22.775], [0.84, 9.554, 24.16], [9.822, 0.856, 16.861], [8.751, 0.808, 23.065], [2.134, 0.805, 24.524], [10.009, 3.814, 17.535], [9.741, 0.804, 18.993], [2.085, 6.063, 22.574], [10.192, 7.805, 24.591], [7.336, 2.563, 22.581], [1.383, 8.965, 15.174], [3.758, 4.098, 16.553], [4.263, 6.739, 15.698], [6.359, 1.447, 18.433], [6.657, 5.31, 13.474], [8.56, 8.686, 12.432], [8.413, 1.268, 16.008], [9.046, 9.222, 18.887], [8.104, 2.936, 15.874], [10.354, 7.982, 18.833], [2.874, 3.27, 15.415], [2.22, 1.931, 16.158], [2.699, 5.142, 11.995], [8.477, 9.327, 14.106], [6.392, 3.548, 13.309], [7.669, 5.48, 14.778], [5.588, 1.093, 14.559], [8.052, 1.907, 18.553], [1.273, 0.211, 19.019], [7.092, 0.411, 16.754], [5.401, 5.618, 19.966], [8.608, 0.608, 14.394], [3.543, 9.4, 18.832], [8.41, 4.482, 20.907], [2.079, 6.909, 15.321], [10.11, 5.947, 15.849]]}, "structure_after_r2SCAN": {"cell_angstrom": [10.5, 10.5, 30.0], "elements": "O O O O Si O O Si Si Si O O Si O O O O Si Si O O O O O Si Si O Si O O O O O Si Si Si O Si Si Si Si O O O O O O Si O O O O O O O O O O Si Si Si O O Si O O Si O O O Si O O O O O Hf O O Hf O O O O Hf O O O O O O O Hf O Hf O Hf O O Hf O O Hf Hf Hf Hf O Hf Hf O O Hf O O Hf O O O O O O Hf Hf O Hf O O O O O Hf Hf Hf O O Hf O Hf O O Hf O O O Lu O Lu V V O V O O V V O O V O O O O O O O O O O O O", "tags": "10110100000110001001000101100101011111111000110110010101111011101001000121111222212212211111221112221112111221121212212121112112121222221221122211111111111111111111111111", "positions_angstrom": [[2.636, 6.989, 10.148], [8.428, 9.501, 7.555], [1.201, 2.56, 9.773], [5.774, 6.096, 17.336], [6.46, 1.243, 6.079], [7.437, 6.52, 11.99], [7.334, 5.438, 5.796], [0.918, 10.482, 6.593], [5.293, 10.36, 8.323], [8.407, 6.592, 6.254], [3.147, 2.494, 6.162], [0.501, 5.544, 10.716], [7.535, 8.1, 11.488], [2.041, 4.934, 6.132], [6.105, 4.55, 8.045], [6.341, 0.931, 7.671], [5.259, 0.106, 9.897], [0.314, 2.493, 8.406], [7.405, 8.448, 8.251], [1.695, 9.905, 10.355], [0.814, 1.424, 7.315], [8.409, 8.034, 5.424], [5.873, 8.886, 7.862], [4.739, 5.279, 10.218], [0.693, 5.272, 7.0], [4.77, 8.669, 12.557], [3.768, 9.778, 11.975], [3.574, 0.929, 6.207], [9.287, 2.164, 8.799], [5.298, 2.724, 9.712], [3.861, 0.274, 7.683], [1.464, 9.573, 13.118], [2.281, 0.068, 5.695], [0.495, 9.432, 9.384], [1.246, 6.035, 14.809], [1.182, 5.078, 12.103], [4.28, 3.166, 13.967], [1.097, 6.669, 9.73], [9.017, 1.207, 10.089], [5.638, 2.422, 13.411], [2.216, 10.228, 11.87], [7.872, 6.982, 7.746], [10.147, 10.115, 5.644], [5.003, 0.852, 5.409], [6.262, 8.948, 12.022], [0.121, 7.931, 9.817], [0.218, 3.897, 7.664], [5.87, 1.466, 10.537], [2.052, 1.352, 11.968], [9.927, 5.966, 6.229], [1.153, 6.205, 8.227], [4.394, 7.187, 12.034], [7.592, 0.254, 5.418], [7.434, 9.092, 14.691], [3.555, 4.084, 8.172], [7.472, 1.268, 10.487], [5.688, 5.894, 14.062], [5.341, 1.682, 12.02], [0.874, 2.266, 11.36], [6.264, 4.364, 6.414], [3.67, 6.147, 11.066], [9.663, 10.287, 9.677], [1.888, 4.522, 14.861], [4.898, 4.13, 9.086], [9.876, 1.647, 11.394], [6.743, 2.852, 5.964], [3.355, 4.049, 6.547], [0.763, 3.554, 12.325], [0.94, 9.397, 7.797], [4.732, 4.597, 5.858], [8.635, 9.6, 5.946], [7.565, 8.329, 9.88], [5.354, 9.759, 22.537], [7.046, 8.183, 19.488], [4.767, 8.684, 14.187], [3.608, 6.35, 18.586], [10.445, 4.458, 19.214], [8.123, 1.013, 24.296], [2.825, 9.757, 22.33], [1.583, 2.759, 23.919], [8.122, 8.015, 24.308], [5.482, 0.998, 17.16], [8.122, 4.508, 24.303], [5.679, 4.513, 24.345], [3.542, 0.882, 17.551], [5.679, 8.007, 24.348], [5.358, 2.761, 22.532], [11.171, 6.42, 18.878], [8.712, 5.595, 18.303], [6.919, 0.55, 19.454], [3.507, 10.258, 15.904], [1.338, 8.523, 17.358], [6.828, 2.76, 23.925], [10.601, 9.759, 22.54], [4.958, 4.615, 18.53], [3.989, 4.519, 20.539], [5.716, 10.089, 15.535], [5.681, 1.012, 24.348], [8.074, 6.268, 22.347], [6.826, 9.759, 23.928], [9.559, 0.679, 20.548], [4.077, 7.952, 20.659], [9.151, 4.911, 16.441], [1.577, 6.26, 23.921], [2.715, 2.902, 20.257], [3.093, 9.786, 20.219], [1.568, 8.368, 20.079], [4.24, 8.009, 22.816], [6.822, 6.26, 23.928], [1.542, 4.682, 20.439], [0.799, 2.58, 19.542], [9.487, 8.011, 22.83], [0.708, 6.088, 13.274], [8.072, 9.761, 22.343], [7.956, 6.264, 20.147], [5.356, 6.262, 22.528], [10.935, 4.513, 24.35], [10.083, 8.726, 14.914], [2.876, 8.013, 24.294], [5.496, 8.476, 16.757], [10.603, 6.263, 22.535], [2.542, 6.396, 20.238], [8.281, 9.624, 20.245], [3.764, 1.109, 20.721], [4.242, 4.511, 22.813], [9.259, 7.883, 20.713], [3.681, 2.823, 18.516], [2.829, 2.762, 22.33], [6.41, 3.129, 18.377], [2.876, 4.506, 24.288], [5.303, 7.71, 18.64], [4.244, 1.01, 22.814], [9.49, 4.512, 22.828], [10.936, 1.011, 24.348], [10.605, 2.763, 22.536], [1.581, 9.757, 23.92], [10.537, 0.833, 16.579], [9.493, 1.011, 22.825], [2.876, 1.008, 24.284], [10.561, 3.938, 17.314], [10.445, 0.995, 18.724], [2.826, 6.266, 22.335], [10.934, 8.008, 24.352], [8.078, 2.765, 22.342], [1.756, 9.21, 15.13], [4.11, 4.542, 16.393], [4.638, 6.829, 15.631], [7.004, 1.554, 18.11], [7.071, 5.364, 13.343], [8.811, 8.777, 12.285], [9.041, 1.347, 15.864], [9.718, 9.414, 18.665], [8.722, 2.994, 15.648], [10.998, 8.147, 18.687], [3.25, 3.565, 15.325], [2.723, 2.222, 16.13], [2.8, 5.122, 11.968], [8.902, 9.382, 13.968], [6.723, 3.632, 13.082], [8.212, 5.441, 14.543], [6.017, 1.257, 14.43], [8.748, 1.951, 18.114], [1.942, 0.35, 18.823], [7.662, 0.477, 16.529], [6.108, 5.79, 19.774], [9.099, 0.647, 14.252], [4.263, 9.621, 18.664], [9.14, 4.672, 20.694], [2.429, 7.12, 15.111], [10.521, 6.168, 15.822]]}, "run_times": ["melt and quench of 2 cells with the learned potential PET-MAD, 64 runs (170 atoms): 2,165 to 5,495 s each on 4 vCPUs (AMD EPYC, Intel Xeon).", "r²SCAN relaxation, 128 runs (170 atoms): 115 to 897 s each on 16 vCPUs (AMD EPYC, Intel Xeon).", "HSE06 single point, 4 runs (170 atoms): 672 to 1,406 s each on 16 vCPUs (AMD EPYC, Intel Xeon)."]}